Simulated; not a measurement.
{"formula": "LaPuO2I2", "space_group": "P4mm", "property": "magnetic ground state among collinear orders", "method": {"name": "r²SCAN+rVV10", "program": "dft", "known_error": "On compounds of Ce, Yb and the actinides in our tests, it told rightly whether a magnet has a net moment or is an antiferromagnet in 29 of 41, and gave moments to 30 of 43 that have no magnetic order."}, "notes": ["The moments are spins alone, and a site's is that within a sphere whose radius is about 0.4 of its atom's shortest bond.", "The values with spin–orbit coupling rest on a further run, with no atom moved and the spins started along c. All the others leave it out. A small change in an actinide's spin doesn't show that the coupling matters little.", "A partly filled 5f shell has several states in r²SCAN, and a calculation can end in one that is up to 0.1 eV per atom above the lowest, with another gap and another ranking of the magnetic orders.", "The moments on plutonium are the spins alone, without the orbital moment, which opposes the spin and is usually as large or larger. The real moments on plutonium, and their order, may be quite different, or they may vanish. With five 5f electrons plutonium's real moment is about 1 μB at most, and with six it is zero, so a larger spin here doesn't mean a larger real moment.", "The fillings of the 5f orbitals in these states weren't compared, so some of the difference between them may not be a coupling of the spins.", "r²SCAN puts the filled 5f levels of plutonium too high and the empty ones too low, so the real gap may be much wider than r²SCAN's, as it was by 1.5 to 2 eV in our tests of three dioxides."], "caution": "Some of these results are doubtful; see the notes after them.", "values": {"magnetic_order": "antiferromagnetic", "kind_of_order_is_decided_in_this_method": true, "net_moment_μB_per_formula_unit": 0.0, "site_moments_μB": {"Pu": [4.36, -4.36]}, "with_spin_orbit": {"sizes_of_spin_moments_μB": {"Pu": 4.18}}, "without_it_on_the_same_k_points": {"sizes_of_spin_moments_μB": {"Pu": 4.36}}, "list_of_orders_from_another_structure_or_filling": [{"order": "the ground state's order (spins opposed in half of the Pu–Pu pairs at 4.08 Å, half at 5.77 Å and none at 9.18 Å)", "energy_meV_per_magnetic_atom": -125}, {"order": "parallel spins", "energy_meV_per_magnetic_atom": 0}, {"order": "spins opposed in none of the Pu–Pu pairs at 4.08 Å, none at 5.77 Å and all at 9.18 Å", "energy_meV_per_magnetic_atom": 0.2}, {"order": "spins opposed in half of the Pu–Pu pairs at 4.08 Å, all at 5.77 Å and none at 9.18 Å", "energy_meV_per_magnetic_atom": 0.9}, {"order": "spins opposed in all of the Pu–Pu pairs at 4.08 Å, none at 5.77 Å and all at 9.18 Å", "energy_meV_per_magnetic_atom": 116}]}, "structure": {"cell": {"a": 4.086, "c": 9.183}, "sites": [["La", "1a", 0, 0, 0], ["Pu", "1b", 0.5, 0.5, 0.2591], ["O", "2c", 0.5, 0, 0.1331], ["I", "1a", 0, 0, 0.4588], ["I", "1b", 0.5, 0.5, 0.7943]], "relaxed_in": "r²SCAN+rVV10", "starting_structure": "a calculated one from the Open Quantum Materials Database"}, "ground_state": {"method": "r²SCAN+rVV10", "program": "dft", "energy_above_hull_meV_per_atom": 7}, "notes_on_the_results": {"notes": ["By their coarse meshes of k-points, the list's energies can be several meV off.", "Spins are opposed in half of the Pu–Pu pairs at 4.09 Å and in half at 5.78 Å. The spins form (110) layers 2.9 Å apart, two up and two down.", "This is the lowest state found from seven collinear starts. The list's distances and energies, per Pu, are from rougher runs with fewer k-points, on the structure to which parallel spins first relaxed. With the full k-points, this state lies 33 meV per Pu below parallel spins. The list leaves out further states, from +0.9 up. In the list, the state at +116 is a metal.", "Parallel spins gain 128 meV per Pu by a distortion that changes the crystal's symmetry, to which an opposed order led, and the comparison allows for that. Much of that gain may come from another filling of the f orbitals, and not from the atoms' moves.", "In its magnetic order, a distortion shifts atoms by up to 0.02 Å, which is averaged out in the structure that is given. Before that averaging, Pu has 4 O (2 at 2.33 and 2 at 2.37 Å).", "The list is from before parallel spins gained 128 meV per Pu, so its differences hold much of that gain, and aren't couplings of the spins.", "The ground state's band edges weren't searched for again with spin–orbit coupling, so its gap with that may be too wide."]}}